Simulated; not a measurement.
{"subject": "SiGe with V on 3.12% of the Ge sites (7.3×10²⁰ cm⁻³)", "series": ["Dopants on 3.12% of the Ge sites of SiGe (7.3×10²⁰ cm⁻³)", "V on Ge in SiGe"], "host": {"name": "SiGe", "space_group": "F-43m", "conventional_vectors_ang": {"a": [5.547, 0.0, 0.0], "b": [0.0, 5.547, 0.0], "c": [0.0, 0.0, 5.547]}, "about": "Its lattice was relaxed beforehand in our DFT code, with r²SCAN. It's an ordered model of an alloy whose real crystals are usually disordered.", "conduction_edge_at": "0.83 of the way from Γ to X", "valence_edge_at": "Γ"}, "cell": {"about": "One neutral dopant in a periodic cell with the undoped lattice, so the dopants form an ordered array, all of them substitutional, with no pairs, clusters or compensating defects. It doesn't show whether so much can be dissolved, or how much of it would be active in a real sample. In particular, one neutral dopant can't form a negative DX centre by taking another's electron.", "formula": "Ge31Si32V", "nearest_dopants_apart_ang": 11.1, "vectors_ang": [[11.094, 0.0, 0.0], [0.0, 11.094, 0.0], [0.0, 0.0, 11.094]]}, "structure": {"method": "r²SCAN in VASP 6.6.1 (our patched build), on a k-mesh of 3×3×3, through Γ, with our own optimiser. PBEsol first relaxed 6 starts with no symmetry in a cell of 64 atoms: the dopant on its site, with its neighbours moved out or in, with a bond broken in either of two ways, and shaken. r²SCAN then relaxed the lowest few there, each with the symmetry that it nearly had, and the best once more with no symmetry and a bond stretched. A form with less symmetry is taken only if it's lower by about 0.03 eV. In r²SCAN, a dopant whose valence differs from the replaced atom's began with a moment, and unless one is given lost it, or was lower without it. A hybrid's own relaxation, which wasn't run, might trap a carrier that this leaves free.", "site": "Ge site, beside 4 Si", "point_group": "-43m", "keeps_the_site's_symmetry": true, "dopant's_move_ang": 0.0, "bonds_ang": ["Si 2.436", "Si 2.436", "Si 2.436", "Si 2.436"], "the_replaced_atom's_bonds_ang": ["Si 2.402", "Si 2.402", "Si 2.402", "Si 2.402"], "atoms_near_the_dopant_ang": ["V 0.000 0.000 0.000", "Si -1.406 -1.407 1.406", "Si -1.406 1.406 -1.407", "Si 1.406 -1.407 -1.407", "Si 1.406 1.406 1.406", "Ge 0.010 2.781 2.781", "Ge -0.010 2.781 -2.781", "Ge -0.010 -2.781 2.781", "Ge 0.010 -2.781 -2.781", "Ge 2.781 0.010 2.781", "Ge 2.781 -0.010 -2.781", "Ge 2.781 2.781 0.010", "Ge 2.781 -2.781 -0.010", "Ge -2.781 -0.010 2.781", "Ge -2.781 0.010 -2.781", "Ge -2.781 2.781 -0.010", "Ge -2.781 -2.781 0.010"]}, "lattice_strain": {"method": "r²SCAN in VASP 6.6.1 (our patched build): the doped cell's stress, less the undoped cell's and corrected for the plane waves' cutoff and the forces left on its atoms, over the host's stiffness. This is the strain that would free the cell, to first order, averaged over the dopant's orientations. It includes the free carriers' own effect. The bands below are at the undoped lattice, and the gap's further change is the undoped host's under this strain, in r²SCAN.", "known_error": "Against measured lattices, for 17 dopants in Si, Ge, diamond, GaAs, GaSb and two oxides, the median error in the strain over the dopants' density was 0.25 Å³, or 9%, with every sign right, which passed our check. In those oxides, Nb's in SrTiO₃ was 1% too large, and Sn's in In₂O₃ 37% too small. It has no layered host.", "mean_linear_strain_percent": 0.121, "linear_strain_over_the_dopants'_density_ang3": 1.66, "gap's_further_change_eV": 0.006}, "bands": {"method": "Each method is a self-consistent run in VASP 6.6.1 (our patched build) on the structure above, with a Gaussian smearing of 0.08 eV and no spin–orbit coupling. Our own script unfolds its orbitals by projecting them on the host's Bloch states. A doped cell's band edge is where most of the weight of the host's edge state has gone, so the dopant's own states may lie in the gap beyond it. Where the dopant splits degenerate states, an edge or valley is the mean of those that fold onto one k-point of the cell. Changes are from the same cell with no dopant, and an edge's own shift is against the mean potential at the cores of the host's atoms beyond the dopant's neighbours. A share on an atom is that of the weight within all the atoms' spheres. Carriers count as free where over half of their orbital (or 35%, if that gives a whole number of them) lies on the host's few states nearest the edge, or nearly all on its nearest dozen, and the edge itself holds some. Two filled orbitals that share one such state evenly count as one. The plane waves reach 330 eV, with the PAW files Ge_GW, Si_GW and V_sv. The undoped host's Fermi surface for that many carriers comes from fine k-meshes of its primitive cell, in the same method, at 0 K, and gives the rigid bands' values. The unfolded band's shift and slope at 4 pairs of k-points then give the values with the dopant, and those with the same carriers in a uniform background in its place. Those points lie away from the array's Bragg planes, on HSE06's surface for the nearest of 0.5, 1, 2 or 3 carriers in the cell. An ordered array also slows an orbital just by mixing in the host's states that it folds nearby, as a random alloy wouldn't. So the slope is divided by that which the same mixture of up to 14 of the nearest would have in the rigid bands. The Fermi level and the edges keep the array's repulsion between those states, except among nearly level ones, whose mean is taken. The optical mass is ne²/ε₀ωp², with ωp unscreened, so a measured plasma edge lies lower by about √ε∞. It has no enhancement by phonons. None of these functionals has the carriers' dynamical screening, which narrows a real doped crystal's gap, and only the hybrid has part of their exchange. The array folds host states near the valence edge onto each other, and the dopant's self-consistent potential mixes them. The scattering potential is the root-mean-square matrix element between those that first become nearly level, about 0.34 eV from the edge and 0.57 Å⁻¹ apart, times the cell's volume. Where a second band is nearly level at the same wavevector, the mean includes the element with it too, which may be zero by symmetry. In the Born approximation the rate of scattering between them goes as its square. It isn't a mobility, and says nothing of scattering between other states. It's left out where the dopant mixes them strongly with further levels. Levels are from the doped cell's valence edge, and their ranges are over the k-points that were run. The dopant's own are the states with over a quarter of their weight on it, within the energies that were looked at. For these levels, an edge that isn't well defined is taken as the undoped cell's, aligned by the potential at the cores, or, in a cell with no free carriers or partly filled band, as its lowest empty level, if that is higher.", "known_error": "The masses missed our check against measured plasma energies: for 10 pairs of host and dopant, HSE06's median error was 32%, and the meta-GGAs' 19 to 34%. In HSE06, Mo in In₂O₃ got no mass, and counts as a miss. P in Ge was within 1%, Sn in In₂O₃ about 10% too light, C in GaAs 45% too heavy, and Nb in SrTiO₃ 65% too light. Two labs' masses for Al in ZnO themselves differ by a factor of 1.8. The rise of the absorption edge, or of the Fermi level over the valence edge, missed our check: for 10 donors in oxides and GaN, HSE06's was always above the measured one, by a median of 0.24 eV, or 82%, and the meta-GGAs' by 0.23 to 0.29 eV. It had the right order in 39 of the 41 pairs of one lab's samples that differ by over 0.05 eV. The gap's narrowing by carriers missed our check: for Si in β-Ga₂O₃ and Zn in GaAs, HSE06 gave only about 12% of that inferred from measurements, and the meta-GGAs about 5%. In our tests on F in ZnO and Al in Si, a cutoff of 620 eV with finer grids moved the meta-GGAs' change of gap, Fermi level and mass by at most 1%. For Al in 54 atoms of Si, a finer k-mesh moved HSE06's by 3%, 1% and under 1%. The array's shape matters. For 147 dopants in two shapes of cell, scaled to one concentration, r²SCAN's change of gap differed by a median of 0.012 eV (28% of it), and for one in ten by over 0.04 eV, or more than its own size. Between two shapes of cell, for 120 donors and acceptors in r²SCAN, the dopant's effect on the Fermi level differed by a median of 0.006 eV (2% of its depth), and for one in ten by over 0.04 eV (9%). Its effect on the mass differed by under 4% of the mass for nine in ten. ", "HSE06, a screened hybrid": {"k_mesh": "2×2×2, shifted off Γ", "spin": "It was started with a moment, and the array's moments are all parallel. An edge's level is the two spins' mean.", "outcome": "Each dopant gives 1 free hole to the host's valence band, or 7.3×10²⁰ cm⁻³.", "moment_bohr_magnetons": {"in_the_dopant's_sphere": 2.22, "in_its_neighbours'": -0.08}, "undoped_gap_eV": 1.091, "gap_change_eV": 0.085, "conduction_edge": {"shift_eV": 0.05, "weight_kept_percent": 83, "on_the_dopant_percent": 10.0, "split_in_the_majority_spin_between": [{"shift_eV": 0.031, "weight_percent": 65}, {"shift_eV": 0.246, "weight_percent": 18}, {"shift_eV": 0.445, "weight_percent": 9}], "minority_spin_over_majority_eV": -0.053}, "valence_edge": {"shift_eV": -0.035, "weight_kept_percent": 88, "on_the_dopant_percent": 9.4, "minority_spin_over_majority_eV": 0.213}, "next_valleys": [{"band": "conduction", "at": "L", "from_the_edge_when_undoped_eV": 0.427, "change_eV": 0.014}], "free_holes": {"with_the_dopant": {"fermi_level_below_the_valence_edge_eV": 0.186, "fermi_level_below_the_conduction_edge_eV": 1.362, "optical_mass_in_electron_masses": 0.43, "unscreened_plasma_energy_eV": 1.53}, "undoped_in_a_uniform_background": {"gap_change_eV": -0.006, "fermi_level_below_the_valence_edge_eV": 0.295, "optical_mass_in_electron_masses": 0.316, "unscreened_plasma_energy_eV": 1.79}, "undoped_with_rigid_bands": {"fermi_level_below_the_valence_edge_eV": 0.291, "optical_mass_in_electron_masses": 0.318, "unscreened_plasma_energy_eV": 1.78, "states_at_the_fermi_level_per_eV_cm3": 4e+21}}, "band_at_the_fermi_surface": {"slope_over_the_undoped_band's": 0.8, "at_each_pair_of_k_points": [0.82, 0.81, 0.8, 0.8], "with_only_the_seven_nearest_put_down_to_the_array": 0.78, "with_the_array's_own_slowing": 0.75, "weight_kept_percent": 81, "on_the_dopant_percent": 11.0, "mostly_in_its_shell": "d", "on_the_replaced_atom_when_undoped_percent": 1.9}, "scattering_potential_for_holes_eV_ang3": 77.0, "dopant's_own_levels": [{"shell": "d", "lies": "in the valence band", "spin": "majority", "filled_percent": 100, "on_the_dopant_percent": 34}, {"shell": "d", "lies": "in the conduction band", "spin": "majority", "filled_percent": 0, "on_the_dopant_percent": 53}, {"shell": "d", "lies": "in the conduction band", "spin": "majority", "filled_percent": 0, "on_the_dopant_percent": 43}], "energies_looked_at_eV": [-1.3, 3.5]}, "r²SCAN, a meta-GGA": {"k_mesh": "6×6×6, shifted off Γ", "spin": "It was started with a moment, and the array's moments are all parallel. An edge's level is the two spins' mean.", "outcome": "Each dopant gives 1 free hole to the host's valence band, or 7.3×10²⁰ cm⁻³.", "moment_bohr_magnetons": {"cell": 2.48, "in_the_dopant's_sphere": 1.98, "in_its_neighbours'": -0.1}, "undoped_gap_eV": 0.774, "gap_change_eV": 0.137, "conduction_edge": {"shift_eV": 0.06, "weight_kept_percent": 79, "on_the_dopant_percent": 13.0, "split_in_the_majority_spin_between": [{"shift_eV": 0.042, "weight_percent": 56}, {"shift_eV": 0.258, "weight_percent": 23}, {"shift_eV": 0.402, "weight_percent": 10}], "minority_spin_over_majority_eV": -0.086}, "valence_edge": {"shift_eV": -0.077, "weight_kept_percent": 85, "on_the_dopant_percent": 12.0, "minority_spin_over_majority_eV": 0.13}, "next_valleys": [{"band": "conduction", "at": "L", "from_the_edge_when_undoped_eV": 0.421, "change_eV": 0.007}], "free_holes": {"undoped_in_a_uniform_background": {"gap_change_eV": 0.016, "fermi_level_below_the_valence_edge_eV": 0.295, "optical_mass_in_electron_masses": 0.313, "unscreened_plasma_energy_eV": 1.8}, "undoped_with_rigid_bands": {"fermi_level_below_the_valence_edge_eV": 0.296, "optical_mass_in_electron_masses": 0.312, "unscreened_plasma_energy_eV": 1.8, "states_at_the_fermi_level_per_eV_cm3": 4e+21}, "rigid_bands'_change_with_spin_orbit_coupling": {"fermi_level's_depth_eV": 0.055, "optical_mass_percent": 9}}, "dopant's_own_levels": [{"shell": "d", "lies": "in the valence band", "spin": "majority", "mean_eV": -0.48, "range_eV": [-1.28, -0.17], "filled_percent": 99, "on_the_dopant_percent": 57}, {"shell": "d", "lies": "in the conduction band", "spin": "majority", "mean_eV": 1.26, "range_eV": [0.91, 1.61], "filled_percent": 0, "on_the_dopant_percent": 46}, {"shell": "d", "lies": "in the conduction band", "spin": "minority", "mean_eV": 1.91, "range_eV": [1.39, 2.51], "filled_percent": 0, "on_the_dopant_percent": 35}, {"shell": "d", "lies": "in the conduction band", "spin": "minority", "mean_eV": 3.1, "range_eV": [2.98, 3.24], "filled_percent": 0, "on_the_dopant_percent": 36}], "energies_looked_at_eV": [-1.2, 3.2], "notes": ["We couldn't follow the unfolded band at the sampled k-points, where the dopant mixes strongly with it or another band crosses it, so it's given no Fermi level or mass."]}, "TASK, a meta-GGA made for band gaps": {"k_mesh": "6×6×6, shifted off Γ", "spin": "It was started with a moment, and the array's moments are all parallel. An edge's level is the two spins' mean.", "outcome": "Each dopant gives 1 free hole to the host's valence band, or 7.3×10²⁰ cm⁻³.", "moment_bohr_magnetons": {"cell": 2.78, "in_the_dopant's_sphere": 2.32, "in_its_neighbours'": -0.18}, "undoped_gap_eV": 1.105, "conduction_edge": {"note": "It isn't well defined, since the dopant spreads its weight over levels that lie well apart.", "split_in_the_majority_spin_between": [{"shift_eV": -0.048, "weight_percent": 31}, {"shift_eV": 0.234, "weight_percent": 58}]}, "valence_edge": {"shift_eV": -0.061, "weight_kept_percent": 84, "on_the_dopant_percent": 11.0, "split_in_the_majority_spin_between": [{"shift_eV": -0.174, "weight_percent": 84}, {"shift_eV": 1.459, "weight_percent": 11}], "minority_spin_over_majority_eV": 0.226}, "next_valleys": [{"band": "conduction", "at": "L", "from_the_edge_when_undoped_eV": 0.541, "change_eV": null}], "free_holes": {"undoped_in_a_uniform_background": {"gap_change_eV": 0.018, "fermi_level_below_the_valence_edge_eV": 0.329, "optical_mass_in_electron_masses": 0.289}, "undoped_with_rigid_bands": {"fermi_level_below_the_valence_edge_eV": 0.329, "optical_mass_in_electron_masses": 0.289, "states_at_the_fermi_level_per_eV_cm3": 3.6e+21}}, "dopant's_own_levels": [{"shell": "d", "lies": "in the valence band", "spin": "majority", "mean_eV": -1.27, "range_eV": [-1.64, -1.15], "filled_percent": 100, "on_the_dopant_percent": 33}, {"shell": "d", "lies": "in the valence band", "spin": "majority", "mean_eV": -0.48, "range_eV": [-0.75, -0.23], "filled_percent": 100, "on_the_dopant_percent": 63}, {"shell": "d", "lies": "in the conduction band", "spin": "majority", "mean_eV": 1.34, "range_eV": [1.06, 1.76], "filled_percent": 0, "on_the_dopant_percent": 52}, {"shell": "d", "lies": "in the conduction band", "spin": "minority", "mean_eV": 2.36, "range_eV": [1.83, 2.7], "filled_percent": 0, "on_the_dopant_percent": 29}], "energies_looked_at_eV": [-1.3, 3.5], "notes": ["We couldn't follow the unfolded band at the sampled k-points, where the dopant mixes strongly with it or another band crosses it, so it's given no Fermi level or mass."]}, "LAK, a meta-GGA made for gaps and bonding": {"k_mesh": "6×6×6, shifted off Γ", "spin": "It was started with a moment, and the array's moments are all parallel. An edge's level is the two spins' mean.", "outcome": "Each dopant gives 1 free hole to the host's valence band, or 7.3×10²⁰ cm⁻³.", "moment_bohr_magnetons": {"cell": 2.54, "in_the_dopant's_sphere": 2.0, "in_its_neighbours'": -0.1}, "undoped_gap_eV": 1.112, "gap_change_eV": 0.107, "conduction_edge": {"shift_eV": 0.053, "weight_kept_percent": 79, "on_the_dopant_percent": 15.0, "split_in_the_majority_spin_between": [{"shift_eV": 0.018, "weight_percent": 52}, {"shift_eV": 0.232, "weight_percent": 27}, {"shift_eV": 0.364, "weight_percent": 11}], "minority_spin_over_majority_eV": -0.078}, "valence_edge": {"shift_eV": -0.054, "weight_kept_percent": 88, "on_the_dopant_percent": 12.0, "minority_spin_over_majority_eV": 0.123}, "next_valleys": [{"band": "conduction", "at": "L", "from_the_edge_when_undoped_eV": 0.451, "change_eV": 0.005}], "free_holes": {"with_the_dopant": {"fermi_level_below_the_valence_edge_eV": 0.184, "fermi_level_below_the_conduction_edge_eV": 1.402, "optical_mass_in_electron_masses": 0.474, "unscreened_plasma_energy_eV": 1.46}, "undoped_in_a_uniform_background": {"gap_change_eV": 0.015, "fermi_level_below_the_valence_edge_eV": 0.289, "optical_mass_in_electron_masses": 0.33, "unscreened_plasma_energy_eV": 1.75}, "undoped_with_rigid_bands": {"fermi_level_below_the_valence_edge_eV": 0.289, "optical_mass_in_electron_masses": 0.329, "unscreened_plasma_energy_eV": 1.75, "states_at_the_fermi_level_per_eV_cm3": 4.1e+21}}, "band_at_the_fermi_surface": {"slope_over_the_undoped_band's": 0.71, "at_each_pair_of_k_points": [0.71, 0.71, 0.71, 0.71], "with_only_the_seven_nearest_put_down_to_the_array": 0.69, "with_the_array's_own_slowing": 0.67, "weight_kept_percent": 70, "on_the_dopant_percent": 20.0, "mostly_in_its_shell": "d", "on_the_replaced_atom_when_undoped_percent": 1.8}, "dopant's_own_levels": [{"shell": "d", "lies": "in the valence band", "spin": "majority", "mean_eV": -0.54, "range_eV": [-1.26, -0.2], "filled_percent": 99, "on_the_dopant_percent": 53}, {"shell": "d", "lies": "in the conduction band", "spin": "majority", "mean_eV": 1.49, "range_eV": [1.2, 1.82], "filled_percent": 0, "on_the_dopant_percent": 50}, {"shell": "d", "lies": "in the conduction band", "spin": "minority", "mean_eV": 2.16, "range_eV": [1.66, 2.76], "filled_percent": 0, "on_the_dopant_percent": 37}, {"shell": "d", "lies": "in the conduction band", "spin": "minority", "mean_eV": 3.35, "range_eV": [3.23, 3.46], "filled_percent": 0, "on_the_dopant_percent": 33}], "energies_looked_at_eV": [-1.2, 3.4], "notes": ["The mass with the dopant is rough, and may change much with the cell, since the band keeps only 69% of its weight at the sampled k-points."]}}, "run_times": ["PBEsol relaxation of a doped cell in VASP, 6 runs (64 atoms): 528 to 963 s each on 8 vCPUs (AMD EPYC, Intel Xeon).", "r²SCAN relaxation of a doped cell in VASP, 3 runs (64 atoms): 512 to 2,390 s each on 16 vCPUs (AMD EPYC, Intel Xeon).", "r²SCAN relaxation of a doped cell in VASP (64 atoms): 1,392 s on 32 vCPUs (Intel Xeon).", "r²SCAN stress of the doped cell in VASP (64 atoms): 1,170 s on 16 vCPUs (AMD EPYC).", "r²SCAN stress of the undoped cell in VASP (64 atoms): 574 s on 16 vCPUs (AMD EPYC).", "r²SCAN bands of the doped cell in VASP (64 atoms): 483 s on 32 vCPUs (AMD EPYC).", "r²SCAN bands of the undoped cell in VASP (64 atoms): 598 s on 16 vCPUs (AMD EPYC).", "r²SCAN bands of the undoped cell with carriers in a uniform background in VASP (64 atoms): 486 s on 16 vCPUs (AMD EPYC).", "TASK bands of the doped cell in VASP (64 atoms): 1,026 s on 32 vCPUs (AMD EPYC).", "TASK bands of the undoped cell in VASP (64 atoms): 476 s on 16 vCPUs (AMD EPYC).", "TASK bands of the undoped cell with carriers in a uniform background in VASP (64 atoms): 584 s on 16 vCPUs (AMD EPYC).", "LAK bands of the doped cell in VASP (64 atoms): 790 s on 32 vCPUs (AMD EPYC).", "LAK bands of the undoped cell in VASP (64 atoms): 496 s on 16 vCPUs (AMD EPYC).", "LAK bands of the undoped cell with carriers in a uniform background in VASP (64 atoms): 625 s on 16 vCPUs (AMD EPYC).", "HSE06 bands of the doped cell in VASP (64 atoms): 3,429 s on 32 vCPUs (AMD EPYC).", "HSE06 bands of the undoped cell in VASP (64 atoms): 1,135 s on 32 vCPUs (AMD EPYC).", "HSE06 bands of the undoped cell with carriers in a uniform background in VASP (64 atoms): 1,037 s on 32 vCPUs (AMD EPYC)."]}